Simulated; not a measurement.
{"formula": "BaCu2SiSe4", "space_group": "P3_221", "property": "Bader charges", "method": {"name": "r²SCAN, with Bader's analysis of the density", "program": "our DFT code", "known_error": "In our tests on over 100 crystals, our DFT code's and VASP's mean charges of an element differed by 0.01 e in the median, and by about 0.3 e at most, in perchlorates, where our DFT code's match a calculation with all the electrons."}, "notes": ["A Bader charge is not an oxidation state: in a salt it's usually smaller, and in an alloy it also counts how the atoms share the space.", "Our own script averages the atoms' charges, and gives any maximum of the density on a bond between two like atoms of a non-metal or metalloid to those atoms.", "The remaining notes are on the crystal's structure and ground state.", "r²SCAN puts Cu's and Ag's filled d levels too high, so such a compound's gap is typically 0.6 to 1.1 eV too narrow, and can close."], "caution": "The crystal's structure or ground state is in some doubt; see the notes after the results.", "values": {"mean_charges_e": {"Ba": 1.47, "Cu": 0.4, "Si": 2.15, "Se": -1.1}, "mean_basin_volumes_Å3": {"Ba": 26.6, "Cu": 16.3, "Si": 8.9, "Se": 31.3}}, "structure": {"cell": {"a": 6.46, "c": 16.105}, "sites": [["Ba", "3a", 0.4497, 0, "2/3"], ["Cu", "6c", 0.0756, 0.4235, 0.5782], ["Si", "3b", 0.2844, 0, "1/6"], ["Se", "6c", 0.0331, 0.5186, 0.9449], ["Se", "6c", 0.0936, 0.7684, 0.5048]], "relaxed_in": "r²SCAN", "starting_structure": "a calculated one from the Materials Cloud three-dimensional crystals database, as copied in the data set Massive Atomic Diversity"}, "ground_state": {"method": "r²SCAN", "program": "our DFT code", "energy_above_hull_meV_per_atom": 11, "magnetic_order": "none"}, "notes_on_the_results": {"notes": ["The remaining notes are on the crystal's structure and ground state.", "Another structure of this formula, one from our own calculations in space group Ama2, lies 5 meV per atom below the crystal."]}, "run_times": {"this_property": ["Our DFT code, r²SCAN single point with Bader charges (24 atoms, 72 k-points): 86 s on 4 vCPUs (AMD EPYC)."]}}